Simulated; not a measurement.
{"formula": "FeIn3Ti2O10", "space_group": "P2_1", "property": "surface energy and band edges", "of": {"face": "(0 1 0)", "terminations": ["O, with InO2 at 0.17 Å and Ti at 0.28 Å beneath it as cut", "O, with InO2 at 0.16 Å and Fe at 0.28 Å beneath it as cut"]}, "method": {"name": "r²SCAN+U (U = 2.5 eV on Fe and 1.4 eV on Ti) on a slab", "program": "dft"}, "notes": ["The cut breaks 11.1 In–O (2.18 to 2.26 Å), 2.8 Fe–O (1.96 Å) and 2.8 Ti–O (1.89 Å) bonds per nm², for the two new faces together.", "The slab's two sides differ, so its energy and stress are their means, and any pair of numbers is in the order of the terminations.", "With a U, the d or f electrons at a face may have several states, and no other was sought.", "The slab is bare and stoichiometric. A learned potential (PET-OMat) chose its cut.", "The remaining notes are on the crystal's structure and ground state.", "In our tests on oxides, the gap in r²SCAN with a U missed measured ones by 0.5 eV on average, and was about as often too wide as too narrow.", "r²SCAN+U can choose the wrong magnetic order, or give one to a crystal that really has none."], "caution": "Some of these results are doubtful; see the notes after them.", "structure": {"cell": {"a": 5.925, "b": 10.119, "c": 6.411, "beta": 107.94}, "sites": [["Fe", "2a", 0.1901, 0, 0.493], ["In", "2a", 0.2289, 0.823, 0.9968], ["In", "2a", 0.2489, 0.153, 0.0027], ["In", "2a", 0.2712, 0.4882, 0.005], ["Ti", "2a", 0.2572, 0.6575, 0.5006], ["Ti", "2a", 0.303, 0.3101, 0.5093], ["O", "2a", 0.0531, 0.1985, 0.5031], ["O", "2a", 0.1061, 0.9881, 0.1641], ["O", "2a", 0.1411, 0.6559, 0.1689], ["O", "2a", 0.1431, 0.4727, 0.5005], ["O", "2a", 0.168, 0.32, 0.1714], ["O", "2a", 0.3359, 0.9888, 0.8323], ["O", "2a", 0.3601, 0.6562, 0.8321], ["O", "2a", 0.374, 0.8381, 0.4965], ["O", "2a", 0.3886, 0.3202, 0.8311], ["O", "2a", 0.4372, 0.1208, 0.494]], "relaxed_in": "r²SCAN+U (U = 2.5 eV on Fe and 1.4 eV on Ti)", "starting_structure": "a calculated one from the Materials Project", "slab": {"atoms": 192, "thickness_A": 30.4, "surface_cell": {"a": 5.93, "b": 12.36, "gamma": 80.8}}}, "values": {"mean_surface_energy_J_per_m2": null, "ionisation_energy_eV": null, "electron_affinity_eV": null}, "ground_state": {"method": "r²SCAN+U", "program": "dft", "energy_above_hull_meV_per_atom": 11, "magnetic_order": "antiferromagnetic"}, "notes_on_the_results": {"notes": ["As cut, the slab has an electric field inside, from a polar cut or from charge that passes between its sides, and it wasn't relaxed. Another termination of this face needn't have one. Such a field tilts a slab's levels, and makes its energy depend on its thickness. So its figures are unreliable, and none is given as a value."], "on_the_method": {"known_error": "None applies, since it gives no value."}}, "run_times": {"this_property": ["The learned potential PET-OMat, first guess at the structure, which DFT may not use (64 atoms): 8 s on 4 vCPUs (Intel Xeon).", "The learned potential PET-OMat, screening and relaxations of candidate slabs, 7 runs: from 8 s (at most 96 atoms) to 14 min (at most 200 atoms, 11 faces) on 16 vCPUs, summing to 24 min.", "r²SCAN+U relaxation in a fixed cell, 8 runs (spin-polarised, cell with vacuum): from 2.4 min (192 atoms, 2 k-points, 7 steps) to 12 min (320 atoms, 2 k-points, 8 steps) on 16 vCPUs, summing to 48 min.", "r²SCAN+U single point, 19 runs (spin-polarised): from 31 s (64 atoms, 28 k-points) to 19 min (320 atoms, 4 k-points, cell with vacuum) on 16 vCPUs, summing to 1.8 h.", "r²SCAN+U single point, 2 runs (spin-polarised, cell with vacuum): 43 min (192 atoms, 50 k-points) and 43 min (128 atoms, 60 k-points) on 32 vCPUs (Intel Xeon).", "r²SCAN+U single point with band energies, 2 runs (320 atoms, 4 k-points, bands at 9 k-points, spin-polarised, cell with vacuum): 8.6 to 9.0 min each on 32 vCPUs (AMD EPYC).", "r²SCAN+U single point with band energies, 3 runs (spin-polarised): from 33 s (64 atoms, 12 k-points, bands at 1 k-point) to 13 min (192 atoms, 4 k-points, bands at 12 k-points, cell with vacuum) on 16 vCPUs (Intel Xeon), summing to 25 min.", "HSE06 single point with band energies (64 atoms, 8 k-points, bands at 2 k-points, spin-polarised): 98 s on 32 vCPUs (AMD EPYC).", "HSE06 single point, 2 runs (128 atoms, 2 k-points, spin-polarised, cell with vacuum): 6.7 to 10 min each on 16 vCPUs (Intel Xeon).", "Together these used 114 vCPU-hours.", "These runs were for 7 cuts of its faces together."]}}